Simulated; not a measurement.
{"formula": "Fe3Co4Al", "space_group": "P4/mmm", "property": "optical response and colour of a metal", "method": {"name": "r²SCAN", "program": "dft", "known_error": "In our tests on 21 metals, its reflectance near 633 nm missed the measured one by 4 percentage points in the median, but by 19 to 28 in copper, TiN and AuAl₂, and in an earlier test by 38 in VN."}, "notes": ["The spectrum is that of independent particles, without local fields or spin–orbit coupling. The free electrons' damping isn't calculated, but taken as 0.1 eV. The transitions between bands are smeared by 0.1 eV, and their lifetimes, which would smooth peaks and dips, are left out.", "A reflectance is a flat surface's at normal incidence, and the colour is that of its mirror reflection in daylight. They and ε are means over polarisations. The film is free-standing and has that mean ε, and the sunlight is AM1.5G. The sphere is far smaller than the wavelength, and a value for a range is a mean over photon energy. The dip is the lowest clear local minimum from 390 to 750 nm, and its place is only rough.", "These are the figures of the magnetic order that is given, and can change much with that order. The plasma energy and colour can be far off if the moments are false.", "The lowest plasmon is taken as the first energy at which ε₁ rises through zero with an ε₂ under 2, or under 5 if that zero is sharp. The strongest peak of energy loss can lie far higher. Over 8 eV ε₁ often grazes zero, so the plasmon can be many eV wide, and another zero could have counted. Its energy hasn't been tested against measurement.", "The remaining notes are on the crystal's structure and ground state.", "r²SCAN can give a metal moments that are too large, or that the real one lacks, and can choose the wrong order."], "structure": {"cell": {"a": 4.013, "c": 5.683}, "sites": [["Fe", "1a", 0, 0, 0], ["Fe", "1b", 0, 0, 0.5], ["Fe", "1c", 0.5, 0.5, 0], ["Co", "4i", 0, 0.5, 0.2445], ["Al", "1d", 0.5, 0.5, 0.5]], "relaxed_in": "r²SCAN", "starting_structure": "a calculated one from the Alexandria database"}, "values": {"unscreened_plasma_energy_of_free_electrons_eV": 5.71, "least_unscreened_plasma_energy_over_polarisations_eV": 5.62, "polarisation_of_plasmon_and_onset": "none, as they are those of the mean ε", "lowest_plasmon_eV": 17.09, "interband_onset_eV": null, "reflectance_percent": {"450 nm": 54, "550 nm": 56, "633 nm": 58, "650 nm": 57}, "permittivity_at_633_nm": {"ε1": 0.33, "ε2": 26}, "dip_in_reflectance": {"wavelength_nm": 450, "reflectance_percent": 54}, "interband_ε2": {"0.5 eV": 42, "0.75 eV": 15, "1 eV": 12, "1.25 eV": 20, "1.5 eV": 23, "2 eV": 25, "3 eV": 19, "5 eV": 5.1}, "colour_CIELAB": {"L*": 80, "a*": 0, "b*": 2, "C*": 2}, "sunlight_absorbed_by_an_opaque_piece_percent": 40, "daylight_through_a_10_nm_film_percent": 19, "width_of_hyperbolic_range_eV": 0.0, "absorption_of_a_small_sphere_in_water_um2_per_um3": {"400 to 700 nm": 12, "700 to 1350 nm": 5.9}, "mean_interband_ε2_from_800_to_2500_nm": 20}, "ground_state": {"method": "r²SCAN", "program": "dft", "energy_above_hull_meV_per_atom": 0, "magnetic_order": "ferromagnetic"}, "notes_on_the_results": {"notes": ["The free electrons' plasma energy is 5.71 eV (5.6 across c and 5.9 along c). The mean ε₁ first rises through zero at 1.15 eV, but with an ε₂ of 19 that is too damped to count as a plasmon. The lowest zero that is sharp, or has little loss, is the plasmon at 17.09 eV.", "Up to 8 eV, the mean ε₂ of the transitions between bands has local peaks of 27 at 1.9 eV and 6.3 at 7.1 eV. It is already over 1 at 0.3 eV, the lowest energy that is looked at, so no onset is given. A clear window, in which it stays under 1 just above the plasmon, is looked for only where the plasmon lies under 5 eV.", "At 633 nm, by axis, ε is −0.84 + 26i across c and 2.7 + 27i along c.", "The absorption of a small sphere of it in water has no strong, clear peak between 0.5 and 5 eV, but rises to 101 μm² per μm³ by 5 eV. The sphere's plasmon needs ε₁ near −3.5 and a small ε₂.", "From 1.92 eV to 2.29 eV, ε₁ is negative for one polarisation and positive for another, and that is the widest of several such stretches. But to count as hyperbolic it has to be larger in size than ε₂ in both, and no such range is 0.05 eV wide. Within that stretch it comes nearest at 2.16 eV, where ε is −1.2 + 22i across c and 1.4 + 24i along c."]}, "run_times": {"this_property": ["r²SCAN single point with independent-particle optics (8 atoms, 864 k-points, 66 empty bands, spin-polarised): 29 min on 4 vCPUs (AMD EPYC)."]}}